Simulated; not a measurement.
{"formula": "NaLuRuH6", "space_group": "F-43m", "property": "refractive index and optical absorption", "method": {"name": "r²SCAN by independent particles, moved to HSE06's gap, without excitons, local fields, phonons or spin–orbit coupling", "program": "dft", "known_error": "In our tests on 54 crystals with direct gaps over 1.2 eV, it missed the refractive index measured below the gap by 3% on average, while Abbe numbers were about a quarter too high, and absorption near the edge was often only half the measured."}, "notes": ["If this gap lies between the filled and the empty d levels of Ru, excitations within that shell can absorb light far below it.", "The onsets share the error of HSE06's gap. In our tests on 13 compounds of Ru, Rh or Os without moments, to which it gave under 2.3 eV, HSE06's gap was always wider than the measured one, by 0.35 eV on average.", "The remaining notes are on the crystal's structure and ground state.", "The gap in r²SCAN is typically 20 to 30% too narrow, by our tests."], "values": {"refractive_index_at_long_wavelengths": 2.22, "electronic_permittivity": 4.93, "refractive_index_at_589_nm": 2.29, "abbe_number": 26, "onset_of_direct_absorption_at_1_per_μm_eV": 4.15, "onset_above_band_gap_eV": 0.1, "onset_of_direct_absorption_at_10_per_μm_eV": 4.89, "direct_absorption_at_589_nm_per_μm": 0, "efficiency_of_an_ideal_solar_cell_0.5_μm_thick_by_direct_absorption_percent": 0.0}, "structure": {"cell": {"a": 6.884}, "sites": [["Na", "4a", 0, 0, 0], ["Lu", "4b", 0.5, 0.5, 0.5], ["Ru", "4c", 0.25, 0.25, 0.25], ["H", "24g", 0.0042, 0.25, 0.25]], "relaxed_in": "r²SCAN", "starting_structure": "a calculated one, made by putting other elements into a structure from the Materials Project or the Crystallography Open Database and relaxing it with the learned potential PET-OMat"}, "ground_state": {"method": "r²SCAN", "program": "dft", "energy_above_hull_meV_per_atom": 0, "magnetic_order": "none"}, "notes_on_the_results": {"notes": ["Every transition is moved up by 1.05 eV, which makes the least direct gap 4.09 eV, as in HSE06. The band gap in HSE06 is 4.05 eV, and without phonons nothing is absorbed between the two.", "The transition across r²SCAN's least direct gap, at X, is weak: its Kane energy 2|p|²/m is 0.21 eV, as a mean over polarisations. That is summed over the 2 transitions within about 0.03 eV of the lowest. The first transition at that point whose mean Kane energy is 1 eV or more lies 1.51 eV higher.", "Up to 11 eV, the mean ε₂, smoothed by 0.1 eV, has peaks of 12 at 6.1 eV, 9.8 at 7.0 eV and 6.1 at 10.0 eV."]}, "run_times": {"this_property": ["HSE06 single point (9 atoms, 4×4×4 k-mesh): 6 s on 16 vCPUs (AMD EPYC).", "r²SCAN single point with independent-particle optics (9 atoms, 6×6×6 k-mesh, 60 bands, k·p interpolation between the k-points): 20 s on 4 vCPUs (Intel Xeon).", "r²SCAN single point with independent-particle optics (9 atoms, 6×6×6 k-mesh, 1 k-point for the optics, 24 empty bands): 6 s on 4 vCPUs (Intel Xeon).", "Together these used 3.3 vCPU-minutes."]}}